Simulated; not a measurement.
{"formula": "AcRu2Si2", "space_group": "I4/mmm", "property": "relaxed structure and formation energy", "method": {"name": "r²SCAN", "program": "dft", "known_error": "On alloys and other crystals with few anions or none in our tests, it missed measured formation enthalpies by 0.05 eV per atom and volumes by 1.5% on average."}, "notes": ["A learned potential took the relaxation's first steps, and DFT finished it. No distortion of lower symmetry was looked for, except any that an order of spins or orbitals brings, so the crystal may be unstable against one.", "The values with spin–orbit coupling rest on a further run, with no atom moved. All the others leave it out.", "The hull is built from a list of measured and predicted phases of these elements, in the same method. Most of those were relaxed by a learned potential and then loosely by DFT, which in a few left the potential's cell as it was.", "In our tests the cohesive energies of 22 transition metals missed by 0.4 eV per atom on average, and a compound carries its elements' errors in proportion.", "The states at the Fermi level are averaged over about 0.1 eV.", "The formation energy is relative to fcc Ac, hcp Ru and diamond Si.", "Our list of phases has no other structure of this formula, so none was compared.", "Actinium has no stable isotope, so this crystal is radioactive."], "values": {"formation_energy_eV_per_atom": -0.892, "energy_above_hull_meV_per_atom": 0, "cohesive_energy_eV_per_atom": 5.98, "band_gap_eV": 0.0, "states_at_fermi_level_per_eV_per_atom": 0.31, "unenhanced_sommerfeld_coefficient_mJ_per_K2_per_mol_of_atoms": 0.73, "density_g_per_cm3": 8.48, "volume_Å3_per_atom": 19.0, "magnetic_order": "none", "formation_energy_with_spin_orbit_eV_per_atom": -0.896, "band_gap_with_spin_orbit_eV": 0.0, "states_at_fermi_level_with_spin_orbit_per_eV_per_atom": 0.3, "dimensions_of_bonding": 3, "is_polar": false, "nearest_neighbours_Å": {"Ru–Si": 2.38, "Ac–Ru": 3.37}, "neighbours": {"Ac": "8 Ru at 3.37 Å and 8 Si at 3.40 Å [2 more Si at 3.66 Å]", "Ru": "4 Si at 2.38 Å, 4 Ru at 3.01 Å and 4 Ac at 3.37 Å", "Si": "4 Ru at 2.38 Å, 1 Si at 3.13 Å and 4 Ac at 3.40 Å [1 more Ac at 3.66 Å]"}, "lowest_mixture_of_other_formulas": [{"formula": "AcRuSi", "space_group": "P4/nmm", "share_of_atoms": 0.6, "formation_energy_eV_per_atom": -0.769, "structure_is_by_analogy": true}, {"formula": "RuSi", "space_group": "P2_13", "share_of_atoms": 0.4, "formation_energy_eV_per_atom": -0.66, "structure_is_from": "the Materials Project"}], "energy_above_that_mixture_meV_per_atom": -167}, "structure": {"cell": {"a": 4.262, "c": 10.462}, "sites": [["Ac", "2a", 0, 0, 0], ["Ru", "4d", 0, 0.5, 0.25], ["Si", "4e", 0, 0, 0.3503]], "relaxed_in": "r²SCAN", "before_relaxation": {"source": "a calculated one from the Alexandria database", "space_group": "I4/mmm", "cell": {"a": 4.281, "c": 10.352}, "sites": [["Ac", "2a", 0, 0, 0], ["Ru", "4d", 0, 0.5, 0.25], ["Si", "4e", 0, 0, 0.3545]]}}, "notes_on_the_results": {"notes": ["The relaxed crystal is itself among the listed phases, one built by analogy with a form of LaRu₂Si₂.", "No lower state came from starting with parallel spins."]}, "run_times": {"relaxation_and_ground_state": ["The learned potential PET-MAD, first guess at the structure, which DFT may not use (5 atoms): 12 s on 4 vCPUs (AMD EPYC).", "r²SCAN single point, 5 runs (5 atoms): from 3 s (400 k-points, light settings) to 14 s (128 k-points, spin-polarised) on 4 vCPUs, summing to 41 s.", "r²SCAN relaxation (5 atoms, 400 k-points, 4 steps): 11 s on 4 vCPUs (AMD EPYC).", "r²SCAN single point with band energies (5 atoms, 512 k-points, bands at 210 k-points): 8 s on 4 vCPUs (AMD EPYC).", "r²SCAN single point with density of states (5 atoms, 243 k-points, 1,944-point k-mesh for the density of states): 7 s on 4 vCPUs (AMD EPYC).", "r²SCAN+SOC single point with density of states (5 atoms, 243 k-points, 1,944-point k-mesh for the density of states): 23 s on 16 vCPUs (AMD EPYC).", "Together these used 11 vCPU-minutes."]}}